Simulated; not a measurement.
{"formula": "WFeB", "space_group": "Pnma", "property": "dilute substitutional solute", "of": {"solute": "Si"}, "method": {"name": "r²SCAN supercell, relaxed in a fixed cell and corrected for its strain", "program": "dft", "known_error": "In pure non-magnetic metals, plain r²SCAN missed 22 measured heats of solution by 0.13 eV on average and up to 0.5, 32 changes of volume by 0.6 Å³ and up to 3.8, with transition metals' the worst, and 18 bindings with a vacancy by 0.07 eV and up to 0.2, and all three heats at saturation were 0.3 to 0.7 eV too high; no compound was checked; no magnet was checked in this functional."}, "notes": ["One atom of Si took the place of one of B or Fe or W in an antiferromagnetic supercell of 72 atoms that repeats every 9.4 Å, and the atoms were relaxed in the fixed cell. Each of three unlike sites was calculated.", "The values leave out spin–orbit coupling.", "The remaining notes are on the crystal's structure and ground state.", "r²SCAN puts the magnetic metals Cr, Fe and Co too low in energy beside many of their compounds, so one that has been made can seem unstable, most of all where that element is among its competing phases.", "r²SCAN can give a metal moments that are too large, or that the real one lacks, and can choose the wrong order."], "values": {"replaces": "B", "heat_of_solution_from_its_element_eV": 0.11, "chemical_potential_of_the_replaced_atom_for_that_heat_from_its_element_eV": -0.95, "heat_of_solution_at_saturation_eV": 1.19, "change_of_volume_Å3_per_solute_atom": 7.1}, "structure": {"cell": {"a": 5.798, "b": 3.145, "c": 6.884}, "sites": [["W", "4c", 0.0321, 0.25, 0.1695], ["Fe", "4c", 0.1398, 0.25, 0.5589], ["B", "4c", 0.2624, 0.25, 0.865]], "relaxed_in": "r²SCAN", "starting_structure": "a calculated one from the Materials Project"}, "ground_state": {"method": "r²SCAN", "program": "dft", "energy_above_hull_meV_per_atom": 14, "magnetic_order": "antiferromagnetic"}, "notes_on_the_results": {"notes": ["Its heat of solution on B is 0.11 eV, counted from Si (space group Fd-3m). That is for the growth of the host that favours the solute most, with a chemical potential, counted from the element at 0 K, of −0.95 eV for B, in equilibrium with elemental Fe, elemental W and solid W₂FeB₂ from the Materials Project. The heat would be 0.67 eV on Fe and 1.82 eV on W, in the growth that favours each. So those differences needn't be site preferences. The Si prefers the site of B to that of Fe by 0.56 eV where the host is grown poorest in B, and the site of B to that of Fe by 0.34 eV where it is poorest in Fe or W. At saturation the heat on B is 1.19 eV, with chemical potentials, counted from the elements at 0 K, of −1.09 eV for Si and −0.95 eV for B, in equilibrium with elemental Fe, elemental W, solid W₂FeB₂ from the Materials Project and solid Fe₁₇Si from our own calculations. That heat depends on how stable solid Fe₁₇Si really is, for which only a predicted structure was used. The higher the heat at saturation, the less dissolves.", "With the Si on B, relaxing moves the nearest atoms: 4 Fe by 0.03 to 0.14 Å outwards; 5 W by 0.08 Å outwards on average. The Si ends 0.07 Å off the site, and as nearest neighbours has 4 Fe at 2.23 to 2.32 Å and 5 W at 2.46 to 2.52 Å. By the cell's stress and the host's bulk modulus, each atom of Si would swell the crystal by 7.1 Å³, or 67% of a mean atom's volume. For the fixed cell's strain, 0.04 eV has been taken off its energy there. For a large misfit, larger cells changed the heats by up to 0.2 eV in our three tests, and may change them by more. The Si itself has next to no moment. The cell has a net moment of 0.25 μB.", "On Fe the Si would change the volume by −0.1 Å³, and has 4 B at 2.17 to 2.26 Å, 2 Fe at 2.34 Å and 2 W at 2.59 Å. On W it would change the volume by −3.0 Å³, and has 5 B at 2.30 to 2.58 Å and 6 Fe at 2.47 to 2.75 Å.", "No site between the atoms was calculated. Each cell was relaxed again after the Si had been pushed 0.3 Å off its place, so that no symmetry could hold it. That gained no more than 0.02 eV. A lower form may still have been missed. Zero-point motion and the entropy of vibrations are left out."]}, "run_times": {"this_property": ["Choice of a supercell: 2 s on 16 vCPUs (AMD EPYC).", "r²SCAN single point (12 atoms, 1,296 k-points, spin-polarised): 5 s on one H100 GPU.", "r²SCAN single point, 5 runs (spin-polarised): from 57 s (12 atoms, 1,296 k-points) to 12 min (72 atoms, 6×6×6 k-mesh) on 16 vCPUs, summing to 37 min.", "r²SCAN relaxation in a fixed cell, 9 runs (72 atoms, 24 k-points, spin-polarised): from 2.1 min (4 steps) to 5.5 min (5 steps) on 16 vCPUs, summing to 26 min.", "Together these used 17 vCPU-hours and 5 s of an H100.", "Its runs, timed or not, include those on the perfect crystal, but not any shared ones behind its elements' energies and its competing phases."]}}